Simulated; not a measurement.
{"formula": "FeTeCl7", "space_group": "P1", "property": "magnetic ground state among collinear orders", "method": {"name": "r²SCAN+U+rVV10 (U = 2.5 eV on Fe)", "program": "dft", "known_error": "On oxides and halides with a U in our tests, it told rightly whether a magnet has a net moment or is an antiferromagnet in 158 of 184, missed measured ordered moments by 0.3 μB on average, and gave an order to 10 of 11 that really have none. Its competing phases and elements may have used any of our builds. Put on one zero, their energies agreed within 0.13 meV per atom in nine of ten, but about one magnetic run in fifty ended in another state."}, "notes": ["The moments are spins alone, and a site's is that within a sphere whose radius is about 0.4 of its atom's shortest bond.", "A label such as Fe1 counts that element's sites, in the structure's order.", "The values with spin–orbit coupling rest on a further run, with no atom moved and the spins started along c. All the others leave it out.", "In our tests on five chlorides and bromides, the gap in r²SCAN with a U was up to 1.5 eV too narrow."], "caution": "Some of these results are doubtful; see the notes after them.", "values": {"magnetic_order": "ferrimagnetic", "kind_of_order_is_decided_in_this_method": true, "net_moment_μB_per_formula_unit": 0.0, "site_moments_μB": {"Fe1": 3.85, "Fe2": -3.86, "Cl1": -0.12, "Cl2": -0.12, "Cl4": -0.19, "Cl5": 0.12, "Cl9": -0.12, "Cl11": 0.12, "Cl13": 0.19, "Cl14": 0.12}, "with_spin_orbit": {"sizes_of_spin_moments_μB": {"Fe": 3.86, "Cl": {"from": 0.0, "to": 0.19}}}, "without_it_on_the_same_k_points": {"sizes_of_spin_moments_μB": {"Fe": 3.86, "Cl": {"from": 0.0, "to": 0.19}}}, "list_of_orders": [{"order": "the ground state's order (spins opposed in all of the Fe1–Fe2 pairs at 6.21 Å, none of the Fe1–Fe1 pairs at 6.45 Å and all of the Fe1–Fe2 pairs at 6.49 Å)", "energy_meV_per_magnetic_atom": -2.5}, {"order": "spins opposed in all of the Fe1–Fe2 pairs at 6.21 Å, all of the Fe1–Fe1 pairs at 6.45 Å and all of the Fe1–Fe2 pairs at 6.49 Å", "energy_meV_per_magnetic_atom": -2.3}, {"order": "spins opposed in all of the Fe1–Fe2 pairs at 6.21 Å, all of the Fe1–Fe1 pairs at 6.45 Å and none of the Fe1–Fe2 pairs at 6.49 Å", "energy_meV_per_magnetic_atom": -2.3}, {"order": "parallel spins", "energy_meV_per_magnetic_atom": 0}]}, "structure": {"cell": {"a": 6.449, "b": 8.289, "c": 9.815, "alpha": 85.28, "beta": 77.41, "gamma": 82.4}, "sites": [["Fe", "1a", 0, 0, 0], ["Fe", "1a", 0.2566, 0.4247, 0.4519], ["Te", "1a", 0.4471, 0.3824, 0.9737], ["Te", "1a", 0.6939, 0.8104, 0.4305], ["Cl", "1a", 0.0522, 0.6413, 0.5495], ["Cl", "1a", 0.1559, 0.3737, 0.258], ["Cl", "1a", 0.1544, 0.505, 0.8849], ["Cl", "1a", 0.2255, 0.2166, 0.5987], ["Cl", "1a", 0.3394, 0.0535, 0.9458], ["Cl", "1a", 0.4218, 0.9254, 0.3173], ["Cl", "1a", 0.4807, 0.7998, 0.6539], ["Cl", "1a", 0.5603, 0.6264, 0.0148], ["Cl", "1a", 0.5954, 0.4788, 0.3931], ["Cl", "1a", 0.6764, 0.3549, 0.7568], ["Cl", "1a", 0.7948, 0.2138, 0.1007], ["Cl", "1a", 0.8185, 0.054, 0.4572], ["Cl", "1a", 0.9011, 0.9268, 0.8212], ["Cl", "1a", 0.9942, 0.7914, 0.1598]], "relaxed_in": "r²SCAN+U+rVV10 (U = 2.5 eV on Fe)", "starting_structure": "a measured one from the Crystallography Open Database"}, "ground_state": {"method": "r²SCAN+U+rVV10", "program": "dft", "energy_above_hull_meV_per_atom": 18}, "notes_on_the_results": {"notes": ["By their coarse meshes of k-points, the list's energies can be several meV off.", "Its opposed Fe moments are equal, as in an antiferromagnet, and it counts as ferrimagnetic only because no symmetry relates their sites. Spins are opposed in all of the Fe1–Fe2 pairs at 6.21 Å and in none of the Fe1–Fe1 pairs at 6.45 Å.", "This is the lowest state found from 17 collinear starts. The list's distances and energies, per Fe, are from rougher runs with fewer k-points, on the structure relaxed from parallel spins. With the full k-points, and relaxed only where that promised a gain, this state lies 2.5 meV per Fe below parallel spins. Relaxing this order promised next to no gain, so its structure is the one to which the parallel start relaxed. The list leaves out further states, from −2.3 up."]}}